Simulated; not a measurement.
{"formula": "CaGe2O5", "space_group": "Pbam", "property": "vacancy", "of": {"defect": "Ge vacancy", "site": ["Ge", "4h", 0.1086, 0.6458, 0.5], "charge": 0}, "method": {"name": "r²SCAN supercell, relaxed in a fixed cell", "program": "dft", "known_error": "In 25 pure metals the vacancy's energy was 0.3 eV from the measured one on average and up to 1.1 eV off, and five vacancies other than O's in compounds with a gap were 0.2 to 1.1 eV too low; no alloy or metallic compound was checked, and of magnetic compounds only two oxides, whose O vacancies were 0.3 and 0.9 eV too high."}, "notes": ["Those differ slightly, which adds to the error of any difference between the runs, and can by itself fail a check.", "It is in a supercell of 128 atoms that repeats every 11.4 Å.", "In the compound the chemical potential of Ge is at most its element's, and wherever it is lower, the vacancy costs less by as much.", "Only the neutral defect was calculated, though in a crystal with a gap a charged one may cost less.", "An element's sites are numbered in the order in which the structure lists them.", "The remaining notes are on the crystal's structure and ground state.", "The measured crystal that matches it was made under high pressure, and may be only metastable at normal pressure.", "The gap in r²SCAN is typically 20 to 30% too narrow, by our tests."], "structure": {"cell": {"a": 7.314, "b": 8.294, "c": 5.722}, "sites": [["Ca", "4g", 0.1352, 0.3337, 0], ["Ge", "4e", 0, 0, 0.2466], ["Ge", "4h", 0.1086, 0.6458, 0.5], ["O", "4f", 0, 0.5, 0.2918], ["O", "4g", 0.1573, 0.0552, 0], ["O", "4h", 0.1567, 0.0719, 0.5], ["O", "8i", 0.1057, 0.7926, 0.2602]], "relaxed_in": "r²SCAN", "starting_structure": "a measured one from the Crystallography Open Database"}, "values": {"formation_energy_with_its_atom_put_in_its_element_eV": 9.61, "element_as": "Ge (space group Fd-3m)", "change_of_net_moment_muB": 0.0}, "ground_state": {"method": "r²SCAN", "program": "dft", "energy_above_hull_meV_per_atom": 0, "magnetic_order": "none"}, "notes_on_the_results": {"notes": ["Of the sites that DFT relaxed, the cheapest is Ge2. With no atom moved, it would take 13.72 eV in a run without spin, and perhaps far less with spin.", "Relaxing moves the nearest atoms: 5 O by between 1.11 Å inwards and 0.14 Å outwards. That counts only the distance from the site, and the whole move is up to 2.20 Å. The distances that shorten by 0.4 Å or more, to under 3.6 Å, are 1 O–O from 3.61 to 1.44 Å, 1 O–O from 2.55 to 1.44 Å, 1 Ca–O from 4.39 to 3.11 Å, 1 Ge–O from 4.16 to 2.83 Å, 1 Ge–O from 4.92 to 2.85 Å, 1 Ge–O from 4.27 to 3.43 Å and 4 more, which may include new bonds.", "The crystal's gap in r²SCAN is 3.77 eV, and the vacancy leaves 2.0 electrons in it, about 0.4 eV above the valence band, and 4.0 electrons in it, about 1.0 eV above the valence band. Further filled levels lie up to about 0.2 eV above the valence band.", "A learned potential (PET-OMat) gave DFT its first guesses. It also pushed the atoms around this vacancy to look for other minima, and the lowest that it reached in that way led DFT to the form that counts. Such a search can miss a still lower one. 12 further starting structures for DFT had a new bond or two between the vacancy's anions. Those gave no clearly lower form. Also relaxed: Ge1 from a starting structure with bonded anions, 0.34 eV higher (its largest move is O's 1.62 Å, its shortest new contact is O–O at 1.46 Å and its highest filled level lies about 1.3 eV above the valence band); Ge1 from a starting structure with bonded anions, 0.73 eV higher (its largest move is O's 1.27 Å, its shortest new contact is O–O at 1.45 Å and its highest filled level lies about 0.3 eV above the valence band); Ge1 from its first guess, 0.78 eV higher (its largest move is O's 0.47 Å and its shortest new contact is O–O at 1.55 Å); Ge2 from a starting structure with bonded anions, 0.83 eV higher; Ge1 from a starting structure with bonded anions, 1.00 eV higher; Ge2 from a starting structure with bonded anions, 1.22 eV higher; Ge2 from a starting structure with bonded anions, 1.40 eV higher; Ge2 from a starting structure with bonded anions, 1.44 eV higher; Ge2 from the undistorted crystal, 1.56 eV higher; Ge2 from a starting structure with bonded anions, 2.43 eV higher."]}, "run_times": {"this_property": ["The learned potential PET-OMat, relaxations of a supercell with a vacancy (127 atoms, 2 defect positions): 2.5 min on 16 vCPUs (AMD EPYC).", "r²SCAN relaxation in a fixed cell, 29 runs (4 k-points): from 48 s (127 atoms, 6 steps) to 3.0 min (127 atoms, spin-polarised, 11 steps) on 16 vCPUs (AMD EPYC), summing to 48 min.", "r²SCAN single point, 36 runs (127 atoms): from 38 s (4 k-points) to 1.7 min (16 k-points) on 16 vCPUs (AMD EPYC), summing to 39 min.", "r²SCAN single point, 2 runs (32 atoms): 17 s (16 k-points) and 26 s (64 k-points) on 4 vCPUs (AMD EPYC).", "r²SCAN single point (127 atoms, 4 k-points, spin-polarised): 14 min on 32 vCPUs (Intel Xeon).", "r²SCAN single point, 3 runs (127 atoms, 4 k-points, spin-polarised): 4.1 to 5.0 min each on 16 vCPUs (AMD EPYC), summing to 14 min.", "Together these used 35 vCPU-hours.", "Its runs, timed or not, include those on the perfect crystal, but not any shared ones behind its element's energy."]}}